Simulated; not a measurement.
{"material": "amorphous SiO₂/largely crystalline HfO₂ with an oxide layer of Ho", "family": "dipole layers between amorphous silica and largely crystalline hafnia", "design": {"dopant": "Ho", "codopant": null, "share": 50}, "added_cations_1e14_per_cm2": {"Ho": 7.26}, "method": "Learned potentials made this structure. NEP89 quenched the two films, and PET-MAD relaxed them, and then, with every mass set to 25 u, melted the middle of the stack at 5000 K, held it at 3200 K for 4.5 ps, cooled it to 1400 K in 9 ps and then to 100 K, and relaxed it. r²SCAN in our DFT code at 500 eV (PAW, Γ point, dipole correction) then relaxed it for up to 12 steps, towards 0.12 eV/Å. Atoms tagged 0 stayed where the potentials put them, and those tagged 2 moved as one body. The undoped stacks' and crystalline oxides' values were calculated beforehand in our DFT code, with the same PAW files. A threshold shift is the vacuum step of a blank, which is the same stack with a layer of HfO₂, less this stack's. The learned potential is poor for open 4f shells, so it melted Y in place of Ho, and only the DFT relaxation tells the two apart. There Ho is trivalent, with its 4f electrons held in the core, so their levels are left out of the gap.", "check_against_measurements": "This method missed its check: for six elements, differences between mean shifts were 0.32 V off, where 0.25 was allowed and predicting no change gives 0.44. That supports a large change's direction, and not its size. The other quantities are unchecked. No measured shift was compared for Ho.", "limits": "There is no silicon channel, gate metal or fixed charge, and the layer was put at the interface by hand. The potentials have no explicit long-range electrostatics. PET-MAD's energies favour large dipoles more than r²SCAN's do, so it probably exaggerates differences between layers. The slab's free faces can set its gap. The melt's height is fixed by an assumed volume for each oxide, which the added thickness mostly repeats.", "note": "This is one small glass. Its step scatters from glass to glass by 0.6 to 1.2 V, depending on the layer, so only the mean of many is a prediction. A state's shares are as our DFT code divides it among the atoms, and another division would give other shares.", "caution": "Some of these results are doubtful; see the notes after them.", "zero_of_the_shifts": "The blank only adds HfO₂ to HfO₂, which should shift nothing, yet its vacuum step lies 0.26 ± 0.05 V from that of the stack with no layer, for an unknown cause. So the zero of these shifts is unsure by about that much, and those from the blank were mostly more negative than the measured ones.", "threshold_shift_of_all_cells_V": {"mean": -0.288, "standard_error": 0.065, "cells": 128, "mean_from_the_stack_with_no_layer": -0.023}, "r2SCAN": {"vacuum_step_hafnia_less_silica_eV": -1.076, "slab_gap_eV": 3.832, "highest_filled_state_shares": {"Si": 0.0, "O": 0.93, "Hf": 0.05, "Ho": 0.01}, "lowest_empty_state_shares": {"Si": 0.04, "O": 0.52, "Hf": 0.09, "Ho": 0.35}, "threshold_shift_V": -0.32, "largest_force_left_eV_per_angstrom": 0.615, "dopants": {"Ho": {"effective_coordination_number": 5.47, "oxygen_bond_angstrom": 2.253, "share_of_its_oxygens_on_Si": 0.47, "share_of_its_oxygens_on_Hf": 0.71}}, "Si_O_Si_bridges": 41, "oxygens_on_one_Si": 15, "O_O_bonds": 0}, "structure_from_the_learned_potentials": {"cell_angstrom": [10.5, 10.5, 29.0], "elements": "Si O O Si O O O O O O O O O O Si O O O O Si O Si O Si O O O Si O O Si O Si Si O O O O O Si O O Si Si Si Si Si O O O O O O Si Si O O O Si Si Si Si O O O O O O Si Si O O O O Hf O O Hf Hf O O Hf O O O O O Hf Hf O O Hf Hf O O Hf O O O O O Hf O O O Hf Hf Hf O O Hf O O O Hf O O O O O O O O Hf O Hf Hf Hf Hf O O O O O O O O Hf Hf Hf Hf O O O Ho Ho Ho Ho Ho Ho O Ho O O O O O O O O O O Ho O", "tags": "10011111001101001000000010101101100110010001010000011001001111001111100122122122222111111222112121112121222112121222112211221121211122121222111111111111111111111111", "positions_angstrom": [[6.172, 5.204, 9.886], [6.033, 1.217, 6.416], [3.886, 8.082, 8.732], [4.144, 5.648, 12.295], [1.109, 0.308, 12.034], [0.384, 7.558, 12.021], [10.412, 0.648, 9.685], [7.954, 1.187, 10.553], [4.447, 2.524, 8.143], [1.002, 2.716, 5.38], [1.244, 9.999, 14.631], [8.522, 3.159, 12.023], [8.086, 0.843, 8.102], [1.52, 7.895, 9.887], [3.244, 1.565, 8.673], [6.092, 9.52, 7.949], [10.272, 1.782, 13.746], [9.304, 9.105, 8.151], [6.905, 5.936, 6.145], [1.547, 9.244, 5.983], [5.449, 5.414, 8.395], [9.769, 4.477, 8.612], [0.288, 3.91, 7.512], [2.596, 6.413, 6.106], [5.506, 9.133, 12.921], [10.462, 9.365, 5.704], [8.48, 9.347, 10.435], [6.982, 0.121, 7.119], [3.782, 4.384, 13.299], [4.966, 5.226, 10.993], [2.14, 1.703, 5.994], [10.306, 4.417, 13.421], [6.004, 7.812, 13.783], [4.805, 9.402, 8.92], [7.857, 9.764, 6.05], [9.05, 3.202, 9.28], [5.952, 8.086, 15.369], [8.753, 5.523, 7.922], [1.642, 5.239, 5.508], [0.321, 0.204, 13.492], [5.622, 3.816, 6.244], [9.032, 7.354, 6.088], [8.516, 5.862, 6.358], [0.98, 1.306, 10.752], [4.952, 2.414, 6.592], [4.304, 9.756, 11.947], [9.152, 8.893, 6.516], [4.192, 6.049, 6.087], [2.104, 0.169, 5.442], [2.278, 7.878, 5.401], [9.487, 4.816, 5.497], [0.483, 2.717, 11.384], [2.971, 8.833, 11.932], [5.515, 5.344, 6.759], [2.284, 7.912, 8.484], [7.309, 6.302, 10.176], [2.138, 6.531, 7.661], [2.01, 1.713, 7.63], [8.881, 0.079, 9.383], [1.896, 7.658, 11.478], [10.046, 3.043, 12.69], [8.047, 2.828, 10.486], [3.814, 0.082, 8.51], [1.738, 9.137, 7.587], [10.355, 5.455, 9.743], [2.466, 1.64, 10.103], [6.691, 3.646, 10.131], [5.13, 9.624, 10.511], [7.715, 4.836, 16.512], [0.465, 4.179, 5.922], [3.65, 2.209, 5.645], [7.64, 7.892, 13.522], [7.193, 10.207, 23.554], [1.945, 3.196, 23.571], [7.381, 8.405, 19.489], [1.945, 10.2, 23.559], [4.388, 6.693, 23.62], [2.167, 8.522, 19.438], [5.817, 3.196, 22.08], [9.632, 3.2, 23.617], [7.192, 3.203, 23.547], [0.572, 10.201, 22.088], [9.634, 6.703, 23.611], [3.36, 10.139, 19.862], [1.46, 3.658, 15.917], [6.042, 10.295, 19.971], [1.283, 3.209, 19.767], [4.756, 10.233, 18.408], [7.499, 4.89, 19.538], [1.944, 6.703, 23.57], [4.388, 3.19, 23.615], [0.574, 3.202, 22.096], [2.186, 5.141, 19.521], [6.062, 3.151, 19.711], [9.957, 4.95, 21.802], [7.529, 1.412, 15.996], [1.981, 8.448, 21.608], [8.423, 10.144, 16.021], [3.358, 6.335, 16.28], [9.999, 7.651, 15.549], [7.229, 8.45, 21.603], [8.056, 8.167, 15.747], [9.956, 8.452, 21.796], [3.308, 6.867, 19.518], [1.984, 4.953, 21.615], [8.487, 8.451, 23.185], [3.237, 1.443, 23.193], [7.587, 1.563, 19.444], [0.803, 6.797, 19.994], [7.231, 4.958, 21.599], [2.062, 1.288, 19.484], [4.388, 10.193, 23.618], [8.651, 6.612, 19.776], [9.634, 10.201, 23.611], [8.484, 1.451, 23.182], [7.228, 1.451, 21.596], [8.496, 10.194, 19.495], [6.123, 6.624, 19.869], [9.956, 1.454, 21.798], [4.701, 1.444, 21.796], [0.802, 10.164, 19.93], [0.808, 8.323, 17.857], [4.706, 4.947, 21.805], [3.236, 8.443, 23.193], [3.747, 1.614, 18.334], [4.907, 3.142, 17.742], [8.484, 4.95, 23.185], [2.673, 4.894, 15.126], [5.818, 10.196, 22.085], [8.634, 3.252, 19.781], [8.876, 5.005, 17.693], [8.577, 8.092, 17.76], [1.981, 1.455, 21.608], [4.704, 8.444, 21.802], [6.399, 4.847, 17.562], [7.194, 6.702, 23.564], [0.936, 5.282, 17.984], [0.575, 6.701, 22.093], [5.823, 6.697, 22.09], [3.24, 4.944, 23.198], [10.056, 6.714, 18.336], [7.796, 6.063, 15.531], [0.991, 1.244, 17.83], [8.815, 1.689, 17.685], [4.74, 6.808, 17.855], [4.804, 2.334, 13.767], [10.011, 6.47, 13.676], [9.23, 7.284, 9.809], [1.775, 8.151, 15.757], [9.925, 10.214, 17.873], [2.776, 6.326, 11.772], [7.646, 10.138, 12.321], [3.764, 4.52, 18.485], [4.49, 3.196, 15.788], [4.164, 0.754, 12.479], [3.397, 8.864, 17.653], [9.431, 9.913, 13.298], [6.635, 1.27, 14.207], [6.021, 8.64, 18.03], [5.089, 6.601, 13.238], [6.217, 1.289, 17.573], [1.582, 6.403, 14.423], [0.103, 3.231, 17.517], [7.879, 3.401, 15.824]]}, "structure_after_r2SCAN": {"cell_angstrom": [10.5, 10.5, 29.0], "elements": "Si O O Si O O O O O O O O O O Si O O O O Si O Si O Si O O O Si O O Si O Si Si O O O O O Si O O Si Si Si Si Si O O O O O O Si Si O O O Si Si Si Si O O O O O O Si Si O O O O Hf O O Hf Hf O O Hf O O O O O Hf Hf O O Hf Hf O O Hf O O O O O Hf O O O Hf Hf Hf O O Hf O O O Hf O O O O O O O O Hf O Hf Hf Hf Hf O O O O O O O O Hf Hf Hf Hf O O O Ho Ho Ho Ho Ho Ho O Ho O O O O O O O O O O Ho O", "tags": "10011111001101001000000010101101100110010001010000011001001111001111100122122122222111111222112121112121222112121222112211221121211122121222111111111111111111111111", "positions_angstrom": [[6.223, 5.189, 9.823], [6.033, 1.217, 6.416], [3.886, 8.082, 8.732], [4.031, 5.702, 12.026], [0.827, 0.203, 11.978], [0.265, 7.457, 11.857], [10.417, 0.622, 9.568], [7.959, 1.204, 10.524], [4.447, 2.524, 8.143], [1.002, 2.716, 5.38], [0.905, 10.147, 14.623], [8.449, 3.32, 11.873], [8.086, 0.843, 8.102], [1.402, 8.005, 9.801], [3.244, 1.565, 8.673], [6.092, 9.52, 7.949], [9.658, 1.545, 13.553], [9.304, 9.105, 8.151], [6.905, 5.936, 6.145], [1.547, 9.244, 5.983], [5.449, 5.414, 8.395], [9.769, 4.477, 8.612], [0.288, 3.91, 7.512], [2.596, 6.413, 6.106], [5.08, 9.215, 13.122], [10.462, 9.365, 5.704], [8.452, 9.354, 10.373], [6.982, 0.121, 7.119], [3.658, 4.374, 12.876], [5.014, 5.28, 10.878], [2.14, 1.703, 5.994], [10.283, 4.059, 13.563], [5.847, 7.821, 13.58], [4.805, 9.402, 8.92], [7.857, 9.764, 6.05], [9.016, 3.191, 9.2], [6.239, 7.834, 15.134], [8.753, 5.523, 7.922], [1.642, 5.239, 5.508], [-0.003, 0.063, 13.383], [5.622, 3.816, 6.244], [9.032, 7.354, 6.088], [8.516, 5.862, 6.358], [0.913, 1.238, 10.701], [4.952, 2.414, 6.592], [4.109, 9.794, 11.942], [9.152, 8.893, 6.516], [4.192, 6.049, 6.087], [2.104, 0.169, 5.442], [2.278, 7.878, 5.401], [9.487, 4.816, 5.497], [0.385, 2.606, 11.386], [2.763, 8.87, 11.913], [5.515, 5.344, 6.759], [2.284, 7.912, 8.484], [7.389, 6.235, 10.121], [2.138, 6.531, 7.661], [2.01, 1.713, 7.63], [8.919, 0.006, 9.286], [1.78, 7.663, 11.353], [9.856, 2.919, 12.605], [8.0, 2.826, 10.386], [3.814, 0.082, 8.51], [1.738, 9.137, 7.587], [10.363, 5.418, 9.763], [2.411, 1.584, 10.093], [6.619, 3.592, 10.034], [5.083, 9.584, 10.566], [7.941, 5.095, 15.7], [0.465, 4.179, 5.922], [3.65, 2.209, 5.645], [7.298, 8.062, 12.913], [7.566, 10.53, 22.773], [2.318, 3.519, 22.79], [7.747, 8.708, 18.705], [2.318, 10.524, 22.778], [4.762, 7.016, 22.839], [2.506, 8.83, 18.696], [6.19, 3.519, 21.299], [10.006, 3.523, 22.836], [7.566, 3.526, 22.766], [0.945, 10.524, 21.306], [10.007, 7.026, 22.83], [3.717, 10.45, 19.14], [1.773, 3.752, 15.481], [6.422, 10.729, 19.209], [1.58, 3.53, 19.041], [5.061, 10.572, 17.678], [7.869, 5.211, 18.757], [2.318, 7.026, 22.789], [4.762, 3.514, 22.834], [0.948, 3.525, 21.315], [2.506, 5.495, 18.747], [6.435, 3.48, 18.934], [10.331, 5.274, 21.021], [7.858, 1.602, 15.212], [2.354, 8.772, 20.826], [8.527, 10.265, 15.477], [3.57, 6.66, 15.822], [10.363, 7.565, 15.183], [7.602, 8.773, 20.821], [8.425, 8.345, 14.888], [10.329, 8.775, 21.015], [3.659, 7.184, 18.78], [2.357, 5.276, 20.833], [8.86, 8.774, 22.403], [3.61, 1.766, 22.412], [7.944, 1.792, 18.638], [1.144, 7.115, 19.209], [7.604, 5.282, 20.817], [2.398, 1.6, 18.736], [4.761, 10.516, 22.837], [9.027, 6.879, 18.991], [10.007, 10.524, 22.829], [8.857, 1.774, 22.4], [7.601, 1.775, 20.815], [8.88, 10.462, 18.612], [6.494, 6.903, 19.117], [10.33, 1.777, 21.016], [5.074, 1.767, 21.015], [1.161, 10.467, 19.17], [1.11, 8.624, 17.154], [5.08, 5.27, 21.024], [3.61, 8.766, 22.412], [4.082, 1.966, 17.628], [5.313, 3.442, 17.089], [8.858, 5.274, 22.404], [3.072, 4.951, 14.88], [6.192, 10.52, 21.304], [9.009, 3.528, 18.911], [9.146, 5.23, 16.834], [8.722, 8.227, 16.941], [2.354, 1.779, 20.827], [5.078, 8.768, 21.021], [6.68, 5.283, 16.792], [7.567, 7.025, 22.782], [1.226, 5.575, 17.218], [0.948, 7.025, 21.312], [6.196, 7.02, 21.309], [3.613, 5.267, 22.417], [10.352, 7.009, 17.458], [8.277, 6.167, 14.559], [1.286, 1.554, 17.139], [9.145, 1.963, 16.814], [5.165, 7.109, 17.167], [4.928, 2.52, 13.216], [10.367, 6.128, 13.53], [9.254, 7.269, 9.89], [2.139, 8.235, 15.222], [10.332, 10.503, 16.949], [2.751, 6.382, 11.333], [7.378, 10.164, 12.089], [4.074, 4.78, 17.732], [4.718, 3.51, 15.142], [3.958, 0.832, 12.309], [3.666, 9.235, 16.873], [9.228, 9.542, 13.237], [6.691, 1.29, 13.549], [6.26, 8.972, 17.445], [4.868, 6.638, 13.073], [6.534, 1.578, 16.822], [1.932, 6.379, 13.919], [0.32, 3.503, 17.04], [7.74, 3.627, 15.105]]}, "notes_on_the_results": {"known_limit": "Where our DFT code holds a lanthanide's 4f shell in the core, it uses pslibrary's PAW files with an added f projector. That projector was set by agreement with VASP, so a repeat in VASP isn't wholly independent. "}, "run_times": ["melt and quench of 2 cells with the learned potential PET-MAD, 64 runs (164 atoms): 2,412 to 5,199 s each on 4 vCPUs (AMD EPYC, Intel Xeon).", "r²SCAN relaxation in our DFT code, 128 runs (164 atoms): 117 to 1,041 s each on 16 vCPUs (AMD EPYC, Intel Xeon).", "HSE06 single point in our DFT code, 4 runs (164 atoms): 493 to 879 s each on 16 vCPUs (AMD EPYC, Intel Xeon)."]}